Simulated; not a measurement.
{"material": "amorphous Ta₀.₉Si₀.₁O₂.₄₅ on monolayer MoTe₂", "family": "amorphous insulators on monolayer channels", "design": {"channel": "MoTe2", "host": "Ta", "guest": "Si", "share": 0.1, "nitrogen": 0}, "what": "one periodic stack of amorphous Ta₀.₉Si₀.₁O₂.₄₅ and monolayer MoTe₂, with two interfaces", "formula": "Mo12Ta36H8O102Si4Te24", "method": "A stack is periodic, with one perfect trigonal prismatic sheet of 12 formula units between the two faces of a film of the insulator. The film was melted and quenched alone by the learned potential PET-MAD, with every mass set to 25 u, and four hydrogens on each face, which extra anions balance (two H₂O in an oxide). Restraints kept it within 21 Å, the anions apart, and each hydrogen on an anion near its face. That potential, with D3's dispersion, laid the sheet on the film and set the stack's height. Then r²SCAN+rVV10 relaxed its atoms for up to about eight steps at Γ, and r²SCAN at one other k-point lined up the sheet and the film's middle by the potentials at their atoms. The insulator's edges are medians over 6 cells of the glass alone, which PET-MAD quenched and r²SCAN relaxed. They are from PBE0 with 1/ε∞ of exact exchange, in one snapshot of PET-MAD's zero-point and 300 K vibrations. The sheet is cut from the 2H crystal, as r²SCAN+rVV10 relaxes that. Its edges are the free sheet's in HSE06, each moved as spin–orbit coupling moves r²SCAN's. The code is our DFT code, but for the crystal, the spin–orbit shifts and the glass's ε∞, which are VASP's.", "check_against_measurements": {"summary": "This method failed its check, against 20 barriers for holes by photoemission on MoS₂ and WS₂ of one or more layers. A change of insulator was 1.31 eV off (root mean square), where 0.5 was allowed and predicting no change gives 1.28. The values were 1.0 eV off, and the worst, one each of TiO₂ and ZnO, 2.5 eV. Three changes of channel on silica were 0.95 eV off, against 0.57. Six conduction edges by internal photoemission were from 0.4 eV too low to 1.4 eV too high. These figures are from before hydrogen was tethered to the anions in the melt. The channel's gap, which the barrier for electrons subtracts, is unchecked, as are the density, the permittivity and the bonds.", "properties": {}}, "caveats": ["The barriers rest on the dipoles of the film's faces, which the potential and the assumed amount of hydrogen set, and the standard errors leave that out. The potential feels no long-range field, and nothing keeps a film unpolarised. So a stack's barriers are for the film's middle, between faces whose own can differ by 2 eV. An insulator that is grown on a sheet may meet it quite differently, and its screening of the sheet's gap isn't included.", "A stack has a gap if r²SCAN gives it over 0.3 eV at its one k-point. The others are averaged in, and the mean is unsound if they are the majority.", "By our own rule, a cell is partly crystallised if its cations' strongest Bragg peak is over half a perfect crystal's. Glassy ones have 0.15 to 0.4 of it, and some lie between.", "The hybrid's gaps of these glasses can miss those of real films by about 2 eV either way. Silica's is 9.9 eV against a measured 8.9 (Afanas'ev and Stesmans, 2000).", "The quick quench leaves defects in some films, such as molecules of water, or silicon with under four anions."], "this_stack": {"electron_barrier_ev": 0.51, "hole_barrier_ev": 3.904, "r2scan_gap_at_one_k_point_ev": 1.235}, "mean_of_all_stacks": {"electron_barrier_ev": 0.47, "hole_barrier_ev": 3.946, "percent_with_a_gap": 93.75}, "partly_crystallised": false, "strongest_bragg_peak_of_the_cations": 0.16, "closest_pair_across_without_hydrogen": {"atoms": "Te–O", "angstrom": 2.97}, "hydrogens_on_no_anion": 0, "oxygens_with_two_or_more_hydrogens": 1, "silicons_with_under_four_anions": 0, "quench_ps": 13.8, "structure_from_learned_potential": {"lattice_angstrom": [[12.271, 0.0, 0.0], [-6.135, 10.627, 0.0], [0.0, 0.0, 26.329]], "sites_fractional": [["Mo", 0.1478, 0.6708, 0.0633], ["Te", 0.8154, 0.3394, 0.9948], ["Te", 0.8148, 0.3385, 0.1315], ["Mo", 0.3147, 0.0048, 0.063], ["Te", 0.9809, 0.6711, 0.9952], ["Te", 0.9819, 0.6736, 0.1311], ["Mo", 0.1455, 0.1694, 0.0633], ["Te", 0.8145, 0.8376, 0.9942], ["Te", 0.8159, 0.8394, 0.131], ["Mo", 0.3132, 0.5045, 0.0642], ["Te", 0.9816, 0.1724, 0.9942], ["Te", 0.9803, 0.1708, 0.1313], ["Mo", 0.48, 0.837, 0.0622], ["Te", 0.1486, 0.504, 0.9952], ["Te", 0.147, 0.5046, 0.1324], ["Mo", 0.4812, 0.3381, 0.0631], ["Te", 0.1489, 0.0055, 0.9944], ["Te", 0.1478, 0.004, 0.1317], ["Mo", 0.6487, 0.6722, 0.0632], ["Te", 0.3118, 0.3378, 0.9964], ["Te", 0.3129, 0.3353, 0.1306], ["Mo", 0.8153, 0.0051, 0.0621], ["Te", 0.4802, 0.669, 0.9949], ["Te", 0.4816, 0.6728, 0.131], ["Mo", 0.648, 0.1729, 0.0626], ["Te", 0.3135, 0.8373, 0.9945], ["Te", 0.3143, 0.8375, 0.131], ["Mo", 0.8151, 0.5056, 0.0637], ["Te", 0.4808, 0.1721, 0.9945], ["Te", 0.4812, 0.1714, 0.1312], ["Mo", 0.9821, 0.8396, 0.0627], ["Te", 0.649, 0.5052, 0.9955], ["Te", 0.6476, 0.5053, 0.1316], ["Mo", 0.9815, 0.3385, 0.0633], ["Te", 0.6474, 0.0051, 0.9943], ["Te", 0.6467, 0.0038, 0.1293], ["O", 0.0033, 0.166, 0.3392], ["O", 0.0071, 0.5667, 0.7325], ["O", 0.7947, 0.3578, 0.4929], ["Ta", 0.1324, 0.2782, 0.4731], ["O", 0.8998, 0.5174, 0.568], ["O", 0.8621, 0.9394, 0.3742], ["Ta", 0.4136, 0.6074, 0.4868], ["O", 0.7625, 0.9012, 0.706], ["Ta", 0.4105, 0.9443, 0.3781], ["Ta", 0.8306, 0.996, 0.3134], ["O", 0.5713, 0.4898, 0.815], ["Ta", 0.0488, 0.7031, 0.5913], ["Ta", 0.2579, 0.7984, 0.5035], ["O", 0.7135, 0.1353, 0.4686], ["O", 0.7708, 0.2985, 0.7213], ["O", 0.7712, 0.0739, 0.2476], ["O", 0.0047, 0.8434, 0.7446], ["Ta", 0.975, 0.4691, 0.5058], ["O", 0.8186, 0.1061, 0.6454], ["O", 0.542, 0.8783, 0.7399], ["Ta", 0.8151, 0.8023, 0.5469], ["O", 0.1959, 0.0714, 0.3024], ["O", 0.2093, 0.5467, 0.2879], ["O", 0.0488, 0.8999, 0.8632], ["Ta", 0.671, 0.7439, 0.6729], ["Ta", 0.9279, 0.1368, 0.5893], ["O", 0.1388, 0.8297, 0.4676], ["O", 0.5598, 0.0327, 0.6633], ["O", 0.9773, 0.9184, 0.4678], ["O", 0.169, 0.1558, 0.4452], ["Ta", 0.3876, 0.8164, 0.7704], ["O", 0.7507, 0.5331, 0.7547], ["O", 0.4945, 0.6184, 0.6657], ["O", 0.1307, 0.4796, 0.8024], ["O", 0.4131, 0.216, 0.827], ["Ta", 0.7126, 0.1931, 0.5392], ["O", 0.2495, 0.3267, 0.3329], ["O", 0.1227, 0.7231, 0.3357], ["O", 0.2896, 0.6962, 0.7147], ["Ta", 0.2928, 0.4554, 0.285], ["O", 0.9811, 0.5214, 0.4368], ["O", 0.2445, 0.1413, 0.5785], ["Ta", 0.1235, 0.1712, 0.2927], ["Ta", 0.5217, 0.8605, 0.5749], ["Ta", 0.4198, 0.0866, 0.7897], ["Ta", 0.0577, 0.5663, 0.302], ["O", 0.106, 0.5975, 0.6262], ["O", 0.4788, 0.1873, 0.7252], ["O", 0.2939, 0.0495, 0.4911], ["O", 0.6064, 0.1819, 0.8097], ["O", 0.2745, 0.2554, 0.6852], ["O", 0.8411, 0.2007, 0.8499], ["O", 0.5422, 0.774, 0.524], ["Ta", 0.3916, 0.4399, 0.6786], ["O", 0.7615, 0.101, 0.7534], ["O", 0.2626, 0.3424, 0.8382], ["O", 0.8647, 0.9693, 0.5647], ["O", 0.5357, 0.1127, 0.3908], ["Si", 0.5215, 0.4524, 0.5604], ["O", 0.9631, 0.0297, 0.2658], ["O", 0.4499, 0.1226, 0.6018], ["O", 0.9929, 0.3836, 0.3223], ["O", 0.7519, 0.7571, 0.4804], ["O", 0.0502, 0.1873, 0.5289], ["O", 0.8611, 0.6581, 0.4126], ["O", 0.4474, 0.4131, 0.6136], ["Ta", 0.6883, 0.0022, 0.6941], ["Ta", 0.4285, 0.0696, 0.6738], ["O", 0.3311, 0.9253, 0.3139], ["Ta", 0.2546, 0.6167, 0.653], ["Ta", 0.8539, 0.8082, 0.4178], ["O", 0.4263, 0.9482, 0.8202], ["O", 0.0116, 0.2701, 0.4256], ["O", 0.3751, 0.6842, 0.8115], ["O", 0.256, 0.0245, 0.6639], ["O", 0.4132, 0.9061, 0.5391], ["O", 0.5224, 0.4358, 0.7165], ["O", 0.8033, 0.3077, 0.3932], ["Ta", 0.2917, 0.5016, 0.8093], ["O", 0.4676, 0.6637, 0.4221], ["O", 0.4992, 0.8577, 0.3605], ["Si", 0.6198, 0.5354, 0.7578], ["Ta", 0.3899, 0.1576, 0.5424], ["Ta", 0.8398, 0.4992, 0.3986], ["Ta", 0.1765, 0.1176, 0.6443], ["Ta", 0.8376, 0.4708, 0.7196], ["Ta", 0.9167, 0.2555, 0.3677], ["O", 0.8842, 0.2548, 0.559], ["O", 0.1835, 0.749, 0.796], ["O", 0.6444, 0.6716, 0.7418], ["O", 0.6117, 0.858, 0.6371], ["Ta", 0.09, 0.8403, 0.8029], ["Ta", 0.4292, 0.3676, 0.8523], ["Ta", 0.0344, 0.5681, 0.811], ["O", 0.0635, 0.5591, 0.8825], ["O", 0.0936, 0.6413, 0.5239], ["O", 0.7748, 0.1045, 0.3419], ["O", 0.2473, 0.4628, 0.6535], ["O", 0.0268, 0.5924, 0.2398], ["O", 0.6856, 0.718, 0.3841], ["O", 0.8242, 0.7354, 0.6734], ["O", 0.3675, 0.9498, 0.7292], ["O", 0.4207, 0.5417, 0.8669], ["Si", 0.7594, 0.4462, 0.5941], ["O", 0.4701, 0.3598, 0.9157], ["O", 0.6557, 0.0333, 0.5647], ["O", 0.5533, 0.1878, 0.5027], ["O", 0.8686, 0.4173, 0.8023], ["O", 0.0408, 0.7653, 0.6557], ["O", 0.3694, 0.7268, 0.6066], ["O", 0.1758, 0.3008, 0.2435], ["O", 0.6951, 0.2957, 0.5902], ["O", 0.677, 0.845, 0.3042], ["O", 0.7954, 0.4905, 0.6525], ["Si", 0.9703, 0.8303, 0.6843], ["O", 0.6659, 0.3933, 0.4166], ["O", 0.963, 0.6717, 0.8259], ["O", 0.2931, 0.4318, 0.4749], ["O", 0.4513, 0.3257, 0.5256], ["O", 0.3409, 0.4791, 0.7471], ["O", 0.2701, 0.9942, 0.3902], ["O", 0.4121, 0.4862, 0.2312], ["Ta", 0.1502, 0.9817, 0.443], ["Ta", 0.7675, 0.2333, 0.7925], ["O", 0.8867, 0.5193, 0.3319], ["O", 0.6973, 0.7237, 0.596], ["O", 0.3521, 0.8578, 0.4386], ["Ta", 0.1611, 0.8992, 0.3254], ["O", 0.1962, 0.8393, 0.5695], ["O", 0.0401, 0.886, 0.3793], ["O", 0.5081, 0.5555, 0.5285], ["O", 0.0749, 0.8448, 0.2622], ["O", 0.4439, 0.5909, 0.3199], ["O", 0.2395, 0.9986, 0.7967], ["O", 0.0178, 0.9693, 0.6612], ["O", 0.9334, 0.7545, 0.5616], ["O", 0.2995, 0.6629, 0.4993], ["Ta", 0.6474, 0.2313, 0.4384], ["O", 0.0801, 0.4081, 0.5043], ["Ta", 0.5531, 0.7328, 0.3567], ["O", 0.6686, 0.4909, 0.5683], ["O", 0.0691, 0.1926, 0.6279], ["H", 0.0453, 0.7606, 0.2488], ["H", 0.7486, 0.0355, 0.214], ["H", 0.4965, 0.555, 0.2359], ["H", 0.7034, 0.0873, 0.258], ["H", 0.0351, 0.6011, 0.9054], ["H", 0.4942, 0.6244, 0.8659], ["H", 0.9781, 0.837, 0.8821], ["H", 0.9034, 0.1754, 0.852]]}, "structure_after_r2scan": {"lattice_angstrom": [[12.271, 0.0, 0.0], [-6.135, 10.627, 0.0], [0.0, 0.0, 26.329]], "sites_fractional": [["Mo", 0.1237, 0.6727, 0.0657], ["Te", 0.7901, 0.3411, 0.9965], ["Te", 0.7895, 0.3403, 0.1338], ["Mo", 0.2894, 0.0056, 0.0653], ["Te", 0.9567, 0.6735, 0.9978], ["Te", 0.9562, 0.6744, 0.1332], ["Mo", 0.1216, 0.1718, 0.0648], ["Te", 0.79, 0.8405, 0.9967], ["Te", 0.7905, 0.8413, 0.1338], ["Mo", 0.2896, 0.5061, 0.0659], ["Te", 0.9558, 0.174, 0.9966], ["Te", 0.9565, 0.1735, 0.1329], ["Mo", 0.4544, 0.8395, 0.0649], ["Te", 0.1244, 0.5058, 0.9975], ["Te", 0.1234, 0.5059, 0.1344], ["Mo", 0.4559, 0.3395, 0.0644], ["Te", 0.124, 0.007, 0.9966], ["Te", 0.1234, 0.0071, 0.134], ["Mo", 0.6243, 0.675, 0.0655], ["Te", 0.2879, 0.3399, 0.997], ["Te", 0.2886, 0.3367, 0.1323], ["Mo", 0.7892, 0.0066, 0.0647], ["Te", 0.456, 0.6728, 0.9972], ["Te", 0.4567, 0.6746, 0.1335], ["Mo", 0.6232, 0.1748, 0.0649], ["Te", 0.2882, 0.839, 0.9965], ["Te", 0.2888, 0.8394, 0.1341], ["Mo", 0.7894, 0.5066, 0.0654], ["Te", 0.4557, 0.1723, 0.9965], ["Te", 0.4561, 0.1739, 0.1332], ["Mo", 0.9569, 0.8417, 0.0653], ["Te", 0.6235, 0.5078, 0.997], ["Te", 0.6221, 0.5063, 0.1332], ["Mo", 0.9561, 0.3406, 0.0654], ["Te", 0.6217, 0.0069, 0.9966], ["Te", 0.6211, 0.0069, 0.1319], ["O", 0.9973, 0.1478, 0.3427], ["O", 0.0206, 0.5949, 0.734], ["O", 0.7975, 0.3646, 0.4879], ["Ta", 0.1424, 0.2814, 0.4704], ["O", 0.9032, 0.5184, 0.5667], ["O", 0.8515, 0.9234, 0.3782], ["Ta", 0.4242, 0.6046, 0.4926], ["O", 0.7773, 0.9075, 0.7033], ["Ta", 0.3992, 0.9204, 0.3752], ["Ta", 0.8246, 0.9803, 0.3156], ["O", 0.583, 0.5144, 0.8204], ["Ta", 0.0557, 0.7011, 0.5898], ["Ta", 0.2648, 0.7893, 0.5035], ["O", 0.72, 0.1363, 0.4667], ["O", 0.8099, 0.3168, 0.718], ["O", 0.7693, 0.0495, 0.247], ["O", 0.0417, 0.8719, 0.7411], ["Ta", 0.9815, 0.4589, 0.5078], ["O", 0.8209, 0.1102, 0.6414], ["O", 0.5451, 0.8694, 0.7329], ["Ta", 0.8406, 0.8183, 0.5418], ["O", 0.1912, 0.0574, 0.3044], ["O", 0.2049, 0.5362, 0.2936], ["O", 0.0755, 0.9322, 0.8583], ["Ta", 0.6937, 0.7456, 0.6702], ["Ta", 0.9323, 0.1467, 0.5853], ["O", 0.1442, 0.8325, 0.4737], ["O", 0.553, 0.0057, 0.6506], ["O", 0.9715, 0.9053, 0.4718], ["O", 0.1631, 0.1469, 0.4441], ["Ta", 0.3979, 0.8193, 0.7689], ["O", 0.748, 0.5273, 0.7555], ["O", 0.5267, 0.6074, 0.6581], ["O", 0.1329, 0.4875, 0.8069], ["O", 0.446, 0.2387, 0.816], ["Ta", 0.7138, 0.1982, 0.535], ["O", 0.2416, 0.3113, 0.3358], ["O", 0.125, 0.7136, 0.3402], ["O", 0.288, 0.6944, 0.7159], ["Ta", 0.285, 0.4411, 0.2881], ["O", 0.9923, 0.5086, 0.4378], ["O", 0.2511, 0.1483, 0.5763], ["Ta", 0.1182, 0.1574, 0.2948], ["Ta", 0.5331, 0.8721, 0.5774], ["Ta", 0.4521, 0.1037, 0.7848], ["Ta", 0.0538, 0.5555, 0.3066], ["O", 0.1065, 0.5897, 0.6258], ["O", 0.5148, 0.1878, 0.7174], ["O", 0.3003, 0.0603, 0.4871], ["O", 0.6347, 0.1973, 0.8097], ["O", 0.2681, 0.2622, 0.6873], ["O", 0.8996, 0.2299, 0.8326], ["O", 0.5489, 0.7748, 0.53], ["Ta", 0.3989, 0.4419, 0.6798], ["O", 0.7499, 0.0996, 0.7469], ["O", 0.2693, 0.3429, 0.8246], ["O", 0.8759, 0.9816, 0.5612], ["O", 0.5258, 0.0881, 0.3891], ["Si", 0.5249, 0.4465, 0.5673], ["O", 0.9583, 0.0145, 0.2689], ["O", 0.4499, 0.1104, 0.596], ["O", 0.9823, 0.366, 0.3198], ["O", 0.7455, 0.7502, 0.4815], ["O", 0.056, 0.1942, 0.5263], ["O", 0.8594, 0.641, 0.4237], ["O", 0.4502, 0.3835, 0.6192], ["Ta", 0.6916, 0.9948, 0.6895], ["Ta", 0.4362, 0.0622, 0.6689], ["O", 0.322, 0.9138, 0.3123], ["Ta", 0.2602, 0.6234, 0.6525], ["Ta", 0.8464, 0.7895, 0.4194], ["O", 0.4568, 0.9617, 0.8139], ["O", 0.0226, 0.2777, 0.4233], ["O", 0.3889, 0.6901, 0.8103], ["O", 0.2735, 0.0465, 0.6636], ["O", 0.4229, 0.9045, 0.5326], ["O", 0.5134, 0.4334, 0.7267], ["O", 0.7988, 0.293, 0.3925], ["Ta", 0.2932, 0.5062, 0.8064], ["O", 0.4883, 0.6704, 0.4293], ["O", 0.49, 0.837, 0.3594], ["Si", 0.6248, 0.5424, 0.7616], ["Ta", 0.3937, 0.1609, 0.54], ["Ta", 0.8393, 0.4829, 0.4075], ["Ta", 0.1837, 0.1287, 0.6425], ["Ta", 0.8537, 0.4862, 0.7212], ["Ta", 0.9148, 0.2434, 0.3672], ["O", 0.8928, 0.272, 0.5532], ["O", 0.2035, 0.7627, 0.8], ["O", 0.657, 0.6772, 0.7398], ["O", 0.6272, 0.8509, 0.6337], ["Ta", 0.1165, 0.8634, 0.8018], ["Ta", 0.4328, 0.3721, 0.8479], ["Ta", 0.0443, 0.5861, 0.8129], ["O", 0.0484, 0.5673, 0.8844], ["O", 0.0982, 0.6339, 0.5234], ["O", 0.7706, 0.0897, 0.3434], ["O", 0.2743, 0.4811, 0.6458], ["O", 0.0191, 0.5865, 0.2463], ["O", 0.6866, 0.6936, 0.3831], ["O", 0.8474, 0.74, 0.6777], ["O", 0.3755, 0.9484, 0.7245], ["O", 0.403, 0.532, 0.8686], ["Si", 0.7662, 0.4495, 0.5953], ["O", 0.4463, 0.3422, 0.9114], ["O", 0.6718, 0.0416, 0.5606], ["O", 0.5564, 0.1837, 0.4998], ["O", 0.8805, 0.4344, 0.7992], ["O", 0.0627, 0.7748, 0.6537], ["O", 0.3781, 0.7487, 0.6117], ["O", 0.1674, 0.2886, 0.247], ["O", 0.6984, 0.2989, 0.5883], ["O", 0.6727, 0.8262, 0.3075], ["O", 0.8066, 0.4952, 0.6532], ["Si", 0.9946, 0.8414, 0.6826], ["O", 0.6569, 0.3742, 0.4144], ["O", 0.9801, 0.6975, 0.8222], ["O", 0.308, 0.4303, 0.4739], ["O", 0.4687, 0.3323, 0.5256], ["O", 0.3398, 0.4973, 0.7408], ["O", 0.261, 0.9747, 0.3914], ["O", 0.4053, 0.4744, 0.2361], ["Ta", 0.1469, 0.9725, 0.4442], ["Ta", 0.7924, 0.2465, 0.7863], ["O", 0.8888, 0.5114, 0.3412], ["O", 0.7357, 0.7406, 0.595], ["O", 0.3349, 0.8285, 0.435], ["Ta", 0.151, 0.8847, 0.3268], ["O", 0.2094, 0.8323, 0.5698], ["O", 0.0309, 0.8702, 0.3824], ["O", 0.4978, 0.5505, 0.5437], ["O", 0.0517, 0.8211, 0.2681], ["O", 0.4355, 0.5724, 0.3273], ["O", 0.2738, 0.0148, 0.7958], ["O", 0.0294, 0.9738, 0.6553], ["O", 0.9538, 0.7636, 0.559], ["O", 0.307, 0.6535, 0.5054], ["Ta", 0.6389, 0.2152, 0.433], ["O", 0.0991, 0.4135, 0.5034], ["Ta", 0.5515, 0.7154, 0.3597], ["O", 0.675, 0.498, 0.5732], ["O", 0.0718, 0.1989, 0.6246], ["H", 0.0253, 0.7407, 0.251], ["H", 0.785, 0.0319, 0.2126], ["H", 0.4851, 0.5508, 0.233], ["H", 0.691, 0.0504, 0.2459], ["H", 0.0125, 0.5996, 0.9089], ["H", 0.4705, 0.6168, 0.8743], ["H", 0.0005, 0.8816, 0.8779], ["H", 0.9888, 0.2652, 0.8371]]}, "definitions": "The barrier for holes is the channel's valence edge less the insulator's, and that for electrons is the insulator's conduction edge less the channel's. By our own rule, the glass's valence edge passes over one filled level for every 20 anions, which in oxides usually puts it 0.2 to 0.7 eV under the highest, and with nitrogen can put it further. Its conduction edge passes over up to as many empty levels that are spread over fewer than ten atoms.", "run_times": ["r²SCAN and HSE06 on the channel in our DFT code, 2 runs (3 to 12 atoms): 17 to 235 s each on 16 vCPUs (AMD EPYC, Intel Xeon).", "melt, quench and vibrations of the glass with PET-MAD, 6 runs (100 atoms): 1,555 to 1,980 s each on 4 vCPUs (AMD EPYC).", "r²SCAN relaxation of the glass in our DFT code, 6 runs (100 atoms): 198 to 371 s each on 16 vCPUs (AMD EPYC, Intel Xeon).", "levels of the glass in our DFT code, once with HSE06 and twice with dielectric-dependent PBE0, 6 runs (100 atoms): 230 to 503 s each on 16 vCPUs (AMD EPYC, Intel Xeon).", "melt and quench of the film with PET-MAD, 16 runs (150 atoms): 1,159 to 2,894 s each on 4 vCPUs (AMD EPYC, Intel Xeon).", "relaxation of the sheet on the film with PET-MAD and D3, 16 runs (186 atoms): 396 to 979 s each on 4 vCPUs (AMD EPYC, Intel Xeon).", "r²SCAN+rVV10 relaxation of the stack in our DFT code, 16 runs (186 atoms): 117 to 529 s each on 16 vCPUs (AMD EPYC, Intel Xeon)."]}